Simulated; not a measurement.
{"formula": "Cs3CdIn3Br8", "space_group": "R-3m", "property": "orbital make-up of the electronic states", "method": {"name": "r²SCAN+rVV10, with Löwdin's projections of the states", "program": "our DFT code", "known_error": "In our tests on 61 crystals, our DFT code and VASP agreed within 0.05 eV on a centre and 1 point on a share nine times in ten, but another choice of orbitals often changes a share by 10 to 60% of itself, and typically moves a centre by 0.1 eV, or by 0.3 for an early metal's d and 0.7 for a metal's p."}, "notes": ["Our DFT code projects the states on free atoms' orbitals, made orthogonal by Löwdin's method, and our own script averages over energy, so counts and shares are approximate.", "A shell's centre is the mean energy of the middle 80% of its filled states, over all its element's atoms, and its marks are the means around their 10% and 90% points. Its count includes its share of the bonds, so a formally empty shell has one too.", "In our tests against measurement (in arXiv:1505.05245 and arXiv:2007.11150), r²SCAN put the d states of Zn and Cd 1.6 to 3.2 eV too high.", "Energies are from the valence-band top, and states are counted down to −17 eV. A shell may have gaps between its marks, so its centre is a mean and needn't be a level. Weight in a distant band can pull a mark far out, and the centre too.", "The shares of the highest filled and the lowest empty state are means over any states that are degenerate with them. Those within 0.3 eV can differ, since a flatter band nearby can outweigh that state.", "The empty d shell of Cs isn't projected on, so the other atoms' shares take in part of that weight.", "These states are calculated without spin–orbit coupling, which would split Br 4p, Cs 5p and In 5p.", "The remaining notes are on the crystal's structure and ground state.", "The gap of a halide in r²SCAN+rVV10 is typically 25 to 35% too narrow, by our tests."], "caution": "Some of these results are doubtful; see the notes after them.", "values": {"filled_shells": {"Cs 5p": {"electrons_per_atom": 6.0, "centre_eV": -7.82, "lower_mark_eV": -7.9, "upper_mark_eV": -7.7}, "Cd 4d": {"electrons_per_atom": 10.0, "centre_eV": -7.94, "lower_mark_eV": -8.0, "upper_mark_eV": -7.8}, "In 5s": {"electrons_per_atom": 1.9, "centre_eV": -2.37, "lower_mark_eV": -4.1, "upper_mark_eV": -0.1}, "In 5p": {"electrons_per_atom": 0.8, "centre_eV": null, "lower_mark_eV": null, "upper_mark_eV": -1.9}, "Br 4p": {"electrons_per_atom": 5.6, "centre_eV": -2.12, "lower_mark_eV": -3.5, "upper_mark_eV": -1.1}}, "shares_within_0.3_eV_of_the_valence_band_top_percent": {"Br 4p": 54, "In 5s": 44, "the rest": 2}, "shares_within_0.3_eV_of_the_conduction_band_bottom_percent": {"In 5p": 37, "Br 4p": 11, "In 5s": 1, "the rest": 51}, "shares_of_the_highest_filled_state_percent": {"Br 4p": 56, "In 5s": 43, "the rest": 1}, "shares_of_the_lowest_empty_state_percent": {"Br 4p": 18, "In 5s": 3, "the rest": 79}}, "structure": {"cell": {"a": 9.914, "c": 22.078}, "sites": [["Cs", "9d", 0.5, 0, 0.5], ["Cd", "3b", 0, 0, 0.5], ["In", "9e", 0.5, 0, 0], ["Br", "6c", 0, 0, 0.2595], ["Br", "18h", 0.1331, 0.8669, 0.5745]], "relaxed_in": "r²SCAN+rVV10", "starting_structure": "a calculated one from the Alexandria database"}, "ground_state": {"method": "r²SCAN+rVV10", "program": "our DFT code", "energy_above_hull_meV_per_atom": 98, "magnetic_order": "none"}, "notes_on_the_results": {"notes": ["Part of In 5p lies far down, among the s bands, which pull its lower mark down to −14.4 eV, and can pull its centre too, which comes out at −4.15 eV, so neither is given as a value.", "The highest energy at which Cs 5p holds most of the states is −7.69 eV, and the next band begins 3.35 eV above that.", "The rest of the states lies in shells that aren't named, such as most elements' outer s, or in no orbital, as between the atoms. At the conduction-band bottom it is so large that the named shells are a poor description. Most metals' empty p shells aren't projected on, so their neighbours' counts and shares take in part of that weight."]}, "run_times": {"this_property": ["Our DFT code, r²SCAN+rVV10 single point with density of states (15 atoms, 3×3×3 k-mesh, 7×7×7 k-mesh for the density of states): 32 s on 16 vCPUs (Intel Xeon)."]}}